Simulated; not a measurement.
{"formula": "CrPd12Sb3", "space_group": "P4/mmm", "property": "magnetic ground state among collinear orders", "method": {"name": "r²SCAN", "program": "dft", "known_error": "On metals of V to Ni other than oxides and halides in our tests, it told rightly whether a magnet has a net moment or is an antiferromagnet in 82 of 96, made strong magnets' net moments 14% too large on average, and gave moments to 13 of 22 that have no magnetic order. Its competing phases and elements may have used any of our builds. Put on one zero, their energies agreed within 0.13 meV per atom in nine of ten, but about one magnetic run in fifty ended in another state."}, "notes": ["The moments are spins alone, and a site's is that within a sphere whose radius is about 0.4 of its atom's shortest bond.", "The values with spin–orbit coupling rest on a further run, with no atom moved and the spins started along c. All the others leave it out.", "r²SCAN puts the magnetic metals Cr, Fe and Co too low in energy beside many of their compounds, so one that has been made can seem unstable, most of all where that element is among its competing phases.", "Plain r²SCAN's moments in the antiferromagnetic metals that we tested were about right where the measured ones are large, but 1 to 2 μB too high where those are about 2 μB or less. Plain r²SCAN also gives moments, small or large, to many metals that have no magnetic order."], "caution": "Some of these results are doubtful; see the notes after them.", "values": {"magnetic_order": "antiferromagnetic", "kind_of_order_is_decided_in_this_method": true, "net_moment_μB_per_formula_unit": 0.0, "site_moments_μB": {"Cr": [3.59, -3.59]}, "with_spin_orbit": {"sizes_of_spin_moments_μB": {"Cr": 3.59}}, "without_it_on_the_same_k_points": {"sizes_of_spin_moments_μB": {"Cr": 3.59}}, "list_of_orders": [{"order": "the ground state's order (spins opposed in all of the Cr–Cr pairs at 4.00 Å and all at 15.95 Å)", "energy_meV_per_magnetic_atom": -31}, {"order": "spins opposed in all of the Cr–Cr pairs at 4.00 Å and none at 15.95 Å", "energy_meV_per_magnetic_atom": -29}, {"order": "parallel spins", "energy_meV_per_magnetic_atom": 0}, {"order": "spins opposed in none of the Cr–Cr pairs at 4.00 Å and all at 15.95 Å", "energy_meV_per_magnetic_atom": 1.1}]}, "structure": {"cell": {"a": 3.992, "c": 15.974}, "sites": [["Cr", "1a", 0, 0, 0], ["Pd", "1c", 0.5, 0.5, 0], ["Pd", "1d", 0.5, 0.5, 0.5], ["Pd", "2h", 0.5, 0.5, 0.2513], ["Pd", "4i", 0, 0.5, 0.1211], ["Pd", "4i", 0, 0.5, 0.3747], ["Sb", "1b", 0, 0, 0.5], ["Sb", "2g", 0, 0, 0.2389]], "relaxed_in": "r²SCAN", "starting_structure": "a calculated one from the Alexandria database"}, "ground_state": {"method": "r²SCAN", "program": "dft", "energy_above_hull_meV_per_atom": 38}, "notes_on_the_results": {"notes": ["By their coarse meshes of k-points, the list's energies can be several meV off.", "Spins are opposed in all of the Cr–Cr pairs at 3.99 Å and in none at 5.65 Å. The spins form alternating (111) layers, 2.8 Å apart.", "This is the lowest state found from six collinear starts. The list's distances and energies, per Cr, are from rougher runs with fewer k-points, on the structure relaxed from parallel spins. With the two compared states relaxed and with the full k-points, this state lies 30 meV per Cr below parallel spins. The list leaves out further states, from +21 up."]}}